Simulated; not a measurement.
{"material": "amorphous SiO₂/largely crystalline HfO₂ with an oxide layer of 50% In and 50% Sr", "family": "dipole layers between amorphous silica and largely crystalline hafnia", "design": {"dopant": "Sr", "codopant": "In", "share": 50}, "added_cations_1e14_per_cm2": {"In": 3.63, "Sr": 3.63}, "method": "Learned potentials made this structure. NEP89 quenched the two films, and PET-MAD relaxed them, and then, with every mass set to 25 u, melted the middle of the stack at 5000 K, held it at 3200 K for 4.5 ps, cooled it to 1400 K in 9 ps and then to 100 K, and relaxed it. r²SCAN at 500 eV (PAW, Γ point, dipole correction) then relaxed it for up to 12 steps, towards 0.12 eV/Å. Atoms tagged 0 stayed where the potentials put them, and those tagged 2 moved as one body. The undoped stacks' and crystalline oxides' values were calculated beforehand in the DFT code, with the same PAW files. A threshold shift is the vacuum step of a blank, which is the same stack with a layer of HfO₂, less this stack's.", "check_against_measurements": "This method missed its check: for six elements, differences between mean shifts were 0.32 V off, where 0.25 was allowed and predicting no change gives 0.44. That supports a large change's direction, and not its size. The other quantities are unchecked. No measured shift was compared for In. Measured with Sr alone, in other stacks: the most negative of five caps of unknown dose (Kirsch et al., Applied Physics Letters, 2008), whose shifts were 0.25 to 0.6 V in size (Sivasubramani et al., VLSI Symposium 2007).", "limits": "There is no silicon channel, gate metal or fixed charge, and the layer was put at the interface by hand. The potentials have no explicit long-range electrostatics. PET-MAD's energies favour large dipoles more than r²SCAN's do, so it probably exaggerates differences between layers. The slab's free faces can set its gap. The melt's height is fixed by an assumed volume for each oxide, which the added thickness mostly repeats.", "note": "This is one small glass. Its step scatters from glass to glass by 0.6 to 1.2 V, depending on the layer, so only the mean of many is a prediction. A state's shares are as the DFT code divides it among the atoms, and another division would give other shares.", "zero_of_the_shifts": "The blank only adds HfO₂ to HfO₂, which should shift nothing, yet its vacuum step lies 0.26 ± 0.05 V from that of the stack with no layer, for an unknown cause. So the zero of these shifts is unsure by about that much, and those from the blank were mostly more negative than the measured ones.", "threshold_shift_of_all_cells_V": {"mean": -0.814, "standard_error": 0.07, "cells": 127, "mean_from_the_stack_with_no_layer": -0.549}, "r2SCAN": {"vacuum_step_hafnia_less_silica_eV": -1.363, "slab_gap_eV": 3.542, "highest_filled_state_shares": {"O": 0.95, "Si": 0.03, "Hf": 0.01, "Sr": 0.0, "In": 0.01}, "lowest_empty_state_shares": {"O": 0.58, "Si": 0.02, "Hf": 0.12, "Sr": 0.05, "In": 0.24}, "threshold_shift_V": 0.387, "largest_force_left_eV_per_angstrom": 0.07, "dopants": {"In": {"effective_coordination_number": 4.97, "oxygen_bond_angstrom": 2.14, "share_of_its_oxygens_on_Si": 0.35, "share_of_its_oxygens_on_Hf": 0.59}, "Sr": {"effective_coordination_number": 6.4, "oxygen_bond_angstrom": 2.62, "share_of_its_oxygens_on_Si": 0.24, "share_of_its_oxygens_on_Hf": 0.67}}, "Si_O_Si_bridges": 44, "oxygens_on_one_Si": 8, "O_O_bonds": 0}, "structure_from_the_learned_potentials": {"cell_angstrom": [10.5, 10.5, 29.0], "elements": "O O O O O O Si O Si Si Si O O O O O Si Si Si O O O O O O Si Si Si O O O Si O O O O Si O O O O Si O O O O Si Si O O Si Si O O Si O O O O O Si Si Si Si O O O Si O O O Si O O Hf O O Hf O Hf O O O Hf O Hf O O O O Hf O Hf Hf Hf Hf O O O O O O Hf O O O Hf O Hf O O O O Hf O O Hf Hf O O O Hf O O Hf O Hf O O O Hf Hf O O O Hf Hf O O O O Hf O O Sr O Sr Sr O O In O Sr O In In O O In O O O", "tags": "101110011011010001010010011000100001011110010000100011110011111001010101211122122221221112212111211211222111121122221212211221122111221221112221111111111111111111", "positions_angstrom": [[7.594, 2.327, 10.105], [5.072, 6.774, 6.56], [6.436, 4.893, 9.128], [7.449, 4.448, 11.446], [9.569, 8.347, 11.36], [7.881, 7.636, 6.222], [1.552, 8.604, 6.565], [5.006, 10.39, 12.721], [4.871, 5.31, 9.521], [4.148, 9.952, 6.397], [9.453, 1.501, 13.351], [6.15, 8.861, 10.994], [2.979, 3.093, 6.467], [0.4, 2.316, 13.269], [3.766, 5.393, 8.289], [9.77, 1.144, 8.654], [4.413, 2.364, 6.698], [3.58, 10.458, 11.849], [8.202, 1.289, 9.058], [4.287, 4.43, 10.745], [1.189, 4.68, 8.049], [5.832, 3.13, 6.39], [9.604, 0.287, 12.266], [2.469, 7.542, 7.429], [9.342, 5.638, 5.501], [0.05, 7.032, 11.616], [2.022, 2.142, 13.4], [9.357, 4.074, 5.948], [6.7, 7.83, 8.414], [0.802, 9.751, 7.428], [0.793, 6.481, 10.229], [0.252, 5.694, 8.91], [4.373, 0.968, 5.85], [9.897, 6.681, 7.909], [2.63, 5.498, 5.966], [7.616, 6.771, 10.478], [3.447, 0.871, 8.851], [8.984, 1.13, 14.827], [0.462, 9.999, 10.083], [5.637, 2.594, 11.994], [9.526, 6.034, 12.369], [7.42, 2.819, 6.67], [1.883, 1.278, 8.668], [2.912, 3.234, 12.567], [0.444, 3.66, 5.86], [4.423, 2.023, 8.287], [1.805, 4.212, 6.592], [0.62, 0.262, 8.668], [2.366, 9.252, 15.116], [3.784, 10.035, 7.99], [9.432, 7.019, 6.369], [6.34, 7.835, 6.836], [2.428, 2.212, 14.985], [9.368, 4.928, 9.587], [6.349, 7.641, 9.979], [1.11, 7.412, 12.752], [8.34, 2.939, 5.262], [7.462, 1.465, 7.603], [4.955, 6.832, 10.061], [3.784, 0.673, 10.413], [4.434, 3.738, 12.213], [7.83, 5.212, 10.064], [5.821, 8.971, 12.588], [3.541, 6.37, 7.015], [8.438, 3.956, 7.346], [8.153, 2.38, 12.789], [2.795, 9.296, 5.692], [7.195, 2.873, 11.586], [5.598, 9.187, 6.272], [8.258, 10.366, 9.981], [0.24, 7.899, 5.826], [9.553, 9.901, 10.916], [7.916, 3.042, 21.72], [1.314, 4.806, 19.939], [2.4, 6.58, 19.499], [7.245, 5.803, 14.711], [7.915, 10.043, 21.72], [4.077, 1.289, 22.217], [3.838, 4.782, 20.052], [1.412, 6.538, 23.312], [7.959, 1.291, 23.677], [10.444, 6.54, 21.918], [10.443, 3.039, 21.92], [7.74, 2.994, 19.551], [2.706, 4.788, 23.688], [1.412, 3.038, 23.313], [1.205, 6.083, 17.707], [3.91, 8.316, 20.006], [9.164, 1.32, 20.056], [7.959, 4.79, 23.675], [6.666, 3.037, 23.307], [3.807, 6.495, 18.057], [9.329, 4.789, 22.204], [2.49, 3.057, 19.629], [5.158, 4.769, 18.397], [7.968, 10.125, 19.526], [0.266, 1.288, 23.733], [3.857, 1.285, 19.996], [6.364, 6.783, 18.451], [5.52, 1.287, 23.738], [9.162, 3.045, 18.074], [6.392, 3.028, 17.957], [1.412, 10.037, 23.313], [0.265, 4.789, 23.734], [2.666, 6.542, 21.731], [8.918, 6.08, 17.911], [10.442, 4.722, 18.452], [8.917, 8.0, 15.53], [5.165, 1.354, 18.304], [10.442, 10.038, 21.921], [3.045, 6.421, 14.696], [1.302, 1.301, 19.86], [5.19, 10.038, 21.925], [6.666, 6.537, 23.306], [2.706, 1.291, 23.689], [5.519, 8.287, 23.738], [4.941, 8.266, 18.039], [9.329, 1.288, 22.205], [1.435, 0.207, 17.549], [2.664, 3.043, 21.729], [7.917, 6.542, 21.72], [7.903, 6.382, 19.67], [7.198, 8.918, 13.433], [2.707, 8.29, 23.686], [4.078, 8.288, 22.215], [8.686, 8.258, 20.015], [2.742, 8.052, 13.578], [5.519, 4.788, 23.738], [7.958, 8.29, 23.674], [9.157, 4.764, 20.103], [2.462, 10.062, 19.515], [10.455, 1.393, 18.334], [0.265, 8.287, 23.735], [5.19, 3.038, 21.925], [5.699, 7.958, 16.171], [6.666, 10.037, 23.307], [9.33, 8.288, 22.204], [1.409, 8.362, 19.292], [6.636, 4.714, 19.835], [6.417, 9.672, 18.328], [5.19, 6.537, 21.923], [4.077, 4.788, 22.216], [2.664, 10.044, 21.73], [4.87, 7.788, 13.217], [7.438, 10.031, 15.706], [4.979, 4.496, 13.517], [0.448, 8.434, 16.899], [6.475, 3.218, 15.113], [5.108, 1.121, 16.267], [5.211, 4.906, 16.387], [7.522, 6.791, 16.51], [2.495, 0.736, 12.777], [2.646, 4.516, 16.072], [3.059, 8.969, 11.776], [3.037, 0.465, 16.012], [5.122, 6.274, 14.697], [9.155, 10.348, 17.907], [3.858, 3.073, 18.114], [8.422, 7.201, 13.592], [1.175, 3.134, 17.941], [3.836, 10.029, 17.961], [6.653, 1.269, 19.73]]}, "structure_after_r2SCAN": {"cell_angstrom": [10.5, 10.5, 29.0], "elements": "O O O O O O Si O Si Si Si O O O O O Si Si Si O O O O O O Si Si Si O O O Si O O O O Si O O O O Si O O O O Si Si O O Si Si O O Si O O O O O Si Si Si Si O O O Si O O O Si O O Hf O O Hf O Hf O O O Hf O Hf O O O O Hf O Hf Hf Hf Hf O O O O O O Hf O O O Hf O Hf O O O O Hf O O Hf Hf O O O Hf O O Hf O Hf O O O Hf Hf O O O Hf Hf O O O O Hf O O Sr O Sr Sr O O In O Sr O In In O O In O O O", "tags": "101110011011010001010010011000100001011110010000100011110011111001010101211122122221221112212111211211222111121122221212211221122111221221112221111111111111111111", "positions_angstrom": [[7.69, 2.434, 10.016], [5.072, 6.774, 6.56], [6.461, 4.963, 9.117], [7.424, 4.478, 11.445], [9.612, 8.32, 11.338], [7.881, 7.636, 6.222], [1.552, 8.604, 6.565], [4.896, 10.302, 12.72], [4.88, 5.321, 9.51], [4.148, 9.952, 6.397], [9.527, 1.52, 13.276], [6.104, 8.984, 10.85], [2.979, 3.093, 6.467], [0.479, 2.296, 13.189], [3.766, 5.393, 8.289], [9.77, 1.144, 8.654], [4.413, 2.364, 6.698], [3.535, 10.314, 11.736], [8.202, 1.289, 9.058], [4.349, 4.397, 10.722], [1.189, 4.68, 8.049], [5.832, 3.13, 6.39], [9.659, 0.237, 12.289], [2.469, 7.542, 7.429], [9.342, 5.638, 5.501], [0.154, 7.003, 11.537], [2.077, 1.952, 13.236], [9.357, 4.074, 5.948], [6.7, 7.83, 8.414], [0.802, 9.751, 7.428], [0.894, 6.509, 10.147], [0.252, 5.694, 8.91], [4.373, 0.968, 5.85], [9.897, 6.681, 7.909], [2.63, 5.498, 5.966], [7.552, 6.823, 10.561], [3.447, 0.871, 8.851], [9.019, 1.251, 14.758], [0.472, 9.987, 10.074], [5.729, 2.471, 11.832], [9.64, 5.95, 12.186], [7.42, 2.819, 6.67], [1.883, 1.278, 8.668], [2.989, 2.98, 12.36], [0.444, 3.66, 5.86], [4.423, 2.023, 8.287], [1.805, 4.212, 6.592], [0.62, 0.262, 8.668], [2.641, 9.039, 14.886], [3.784, 10.035, 7.99], [9.432, 7.019, 6.369], [6.34, 7.835, 6.836], [2.612, 1.961, 14.773], [9.356, 4.986, 9.594], [6.301, 7.675, 9.96], [1.163, 7.4, 12.703], [8.34, 2.939, 5.262], [7.462, 1.465, 7.603], [4.924, 6.843, 10.052], [3.81, 0.662, 10.395], [4.498, 3.558, 12.111], [7.826, 5.276, 10.088], [5.863, 8.991, 12.465], [3.541, 6.37, 7.015], [8.438, 3.956, 7.346], [8.262, 2.398, 12.661], [2.795, 9.296, 5.692], [7.26, 2.89, 11.501], [5.598, 9.187, 6.272], [8.265, 10.405, 10.032], [0.24, 7.899, 5.826], [9.576, 9.891, 10.92], [8.329, 2.832, 21.34], [1.703, 4.59, 19.564], [2.767, 6.377, 19.144], [7.445, 5.716, 14.286], [8.328, 9.833, 21.34], [4.49, 1.078, 21.837], [4.229, 4.569, 19.705], [1.825, 6.327, 22.932], [8.372, 1.08, 23.297], [10.857, 6.329, 21.538], [10.856, 2.829, 21.54], [8.151, 2.791, 19.178], [3.119, 4.578, 23.308], [1.825, 2.827, 22.932], [1.575, 5.903, 17.361], [4.29, 8.12, 19.649], [9.57, 1.109, 19.678], [8.372, 4.58, 23.295], [7.079, 2.827, 22.926], [4.188, 6.281, 17.734], [9.742, 4.578, 21.824], [2.875, 2.852, 19.261], [5.561, 4.586, 18.099], [8.368, 9.916, 19.158], [0.679, 1.078, 23.353], [4.251, 1.08, 19.632], [6.749, 6.634, 18.155], [5.933, 1.077, 23.358], [9.55, 2.835, 17.696], [6.78, 2.822, 17.615], [1.825, 9.827, 22.933], [0.678, 4.579, 23.354], [3.079, 6.331, 21.351], [9.266, 5.826, 17.49], [10.838, 4.511, 18.061], [9.121, 7.883, 15.214], [5.555, 1.146, 17.983], [10.855, 9.827, 21.541], [3.267, 6.223, 14.438], [1.689, 1.103, 19.499], [5.603, 9.828, 21.545], [7.079, 6.326, 22.926], [3.12, 1.081, 23.309], [5.932, 8.076, 23.358], [5.301, 8.066, 17.716], [9.742, 1.078, 21.825], [1.799, -0.028, 17.217], [3.077, 2.832, 21.349], [8.33, 6.331, 21.339], [8.325, 6.185, 19.289], [7.287, 9.004, 13.217], [3.12, 8.08, 23.306], [4.492, 8.077, 21.835], [9.115, 8.052, 19.627], [2.933, 7.85, 13.364], [5.932, 4.577, 23.357], [8.371, 8.079, 23.294], [9.577, 4.568, 19.717], [2.827, 9.857, 19.16], [10.842, 1.187, 17.961], [0.678, 8.076, 23.354], [5.603, 2.827, 21.545], [5.977, 7.777, 15.846], [7.079, 9.826, 22.927], [9.743, 8.077, 21.824], [1.784, 8.159, 18.964], [7.061, 4.52, 19.482], [6.79, 9.482, 17.985], [5.604, 6.327, 21.543], [4.49, 4.577, 21.836], [3.077, 9.834, 21.35], [5.063, 7.664, 12.981], [7.697, 9.888, 15.523], [4.983, 4.21, 13.495], [0.738, 8.206, 16.549], [6.843, 2.988, 14.937], [5.464, 0.93, 15.939], [5.684, 4.799, 16.122], [7.81, 6.548, 16.147], [2.332, 0.503, 12.585], [3.076, 4.239, 15.738], [3.157, 8.798, 11.541], [3.41, 0.242, 15.706], [5.357, 6.114, 14.422], [9.524, 10.15, 17.533], [4.257, 2.885, 17.757], [8.484, 7.242, 13.255], [1.573, 2.924, 17.574], [4.212, 9.837, 17.615], [7.062, 1.07, 19.376]]}, "run_times": ["melt and quench of 2 cells with the learned potential PET-MAD, 64 runs (162 atoms): 3,182 to 5,678 s each on 4 vCPUs (AMD EPYC, Intel Xeon).", "r²SCAN relaxation, 128 runs (162 atoms): 132 to 921 s each on 16 vCPUs (AMD EPYC, Intel Xeon).", "HSE06 single point, 4 runs (162 atoms): 503 to 770 s each on 16 vCPUs (AMD EPYC)."]}